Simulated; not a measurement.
{"material": "amorphous La₇₃Y₁₈Ba₉ oxide", "nominal_atomic_percent": {"Ba": 3.67, "La": 29.74, "O": 59.27, "Y": 7.33}, "how_its_cells_were_made": "The learned potential PET-MAD-S 1.6 cooled 6 melts of about 98 atoms (starting temperature 3600 to 4200 K) at 83 to 720 K/ps, with its pressure corrected to DFT's, to 45% of their starting temperature, and then to 300 K in a few ps. VASP, in r²SCAN+rVV10 without spin, then relaxed each glass's atoms and volume at 0 K. Springs kept the hot anions from pairing. So fast a quench leaves more disorder than a real glass has, and the composition may really crystallise or unmix.", "cell": "Number 6 of 6. One cell's values scatter about the glass's.", "atoms_in_the_cell": {"Ba": 4, "La": 29, "O": 58, "Y": 7}, "structure": {"method": "A learned potential's quench, last relaxed in r²SCAN+rVV10 by our DFT code.", "cubic_cell_side_angstrom": 12.029, "positions_angstrom": {"Ba": [[9.44, 0.3, 6.49], [10.05, 1.97, 2.0], [3.73, 0.13, 11.16], [7.05, 2.98, 3.87]], "La": [[3.96, 8.67, 5.46], [3.68, 3.41, 5.34], [6.08, 8.47, 0.11], [0.47, 1.16, 8.7], [2.58, 1.88, 2.37], [0.99, 9.38, 8.72], [9.69, 10.11, 9.63], [3.86, 0.22, 7.57], [10.23, 3.95, 7.56], [10.12, 8.45, 0.79], [2.0, 3.55, 10.71], [3.99, 6.78, 8.78], [0.93, 11.51, 5.23], [6.38, 9.67, 8.29], [10.22, 2.87, 10.8], [8.23, 5.5, 1.46], [9.77, 10.78, 3.43], [5.91, 11.79, 4.6], [7.44, 0.82, 9.77], [4.07, 6.26, 2.66], [10.11, 8.39, 6.44], [7.9, 6.53, 9.55], [5.35, 3.84, 0.09], [1.25, 6.23, 6.35], [7.51, 11.53, 0.94], [11.73, 6.25, 9.95], [0.02, 5.26, 1.74], [5.02, 3.51, 8.42], [6.68, 6.06, 6.12]], "O": [[3.24, 4.96, 7.14], [2.33, 6.9, 4.23], [10.56, 10.84, 1.15], [8.54, 8.38, 8.38], [11.73, 4.52, 5.78], [4.39, 0.44, 3.1], [0.42, 8.02, 1.52], [5.85, 4.03, 5.9], [3.65, 8.31, 1.2], [0.02, 3.73, 9.23], [7.23, 3.42, 1.43], [0.5, 3.17, 2.63], [8.75, 1.15, 11.69], [10.29, 4.26, 0.65], [8.04, 9.31, 1.92], [5.34, 10.78, 0.65], [1.91, 1.74, 4.84], [1.96, 7.41, 9.87], [10.91, 10.23, 7.49], [11.18, 8.4, 10.74], [5.43, 7.81, 7.11], [7.88, 6.16, 3.83], [9.65, 5.01, 9.66], [1.67, 11.43, 7.51], [1.82, 10.13, 11.03], [7.97, 0.37, 3.37], [4.0, 3.91, 3.11], [6.23, 5.38, 8.46], [11.46, 9.82, 4.58], [11.11, 0.57, 4.11], [2.45, 8.19, 7.19], [5.99, 2.57, 10.29], [9.06, 5.83, 6.53], [11.6, 11.42, 9.93], [8.09, 11.28, 8.2], [5.33, 7.07, 4.31], [7.75, 10.36, 11.02], [11.55, 7.12, 4.92], [9.69, 3.47, 4.06], [5.33, 11.63, 9.21], [2.31, 9.97, 4.04], [0.3, 1.7, 11.36], [3.43, 2.58, 0.28], [10.19, 6.55, 2.34], [1.14, 5.61, 11.84], [5.03, 10.58, 6.43], [3.99, 4.69, 10.2], [2.09, 11.83, 1.37], [4.97, 1.52, 6.08], [9.22, 2.07, 8.7], [11.77, 7.25, 7.9], [11.43, 1.78, 6.76], [8.38, 9.44, 4.97], [8.31, 7.19, 11.79], [5.71, 7.99, 9.99], [5.86, 6.18, 1.08], [2.79, 1.89, 9.05], [5.39, 9.76, 3.6]], "Y": [[0.79, 8.36, 3.62], [7.12, 8.34, 3.64], [0.32, 11.54, 12.0], [3.72, 10.48, 2.24], [11.87, 2.63, 4.72], [1.89, 8.13, 11.92], [9.96, 5.61, 4.51]]}}, "density": {"method": "The volume that VASP's r²SCAN+rVV10 gave after the learned potential's quench.", "known_error": "It was 4% from the measured density (root mean square) in 45 oxide glasses and dense films.", "g_per_cm3": 5.85}, "thermal_conductivity": {"method": "Calculated by the harmonic theory of Allen and Feldman, in r²SCAN+rVV10 without spin, by our plane-wave PAW DFT code. That relaxed the cell's atoms again at its volume, to 0.003 eV/Å, and found its force constants by perturbation theory, at 500 eV and Γ. They were interpolated to 4×4×4 wavevectors, with the long-ranged forces of the Born charges. A mode's diffusivity sums its couplings to the others by the heat flux, and we gave that sum's delta function a Gaussian's standard deviation of 0.79 meV, which is four spacings of the lower half of the modes. The modes have Bose–Einstein statistics, and the structure is frozen at every temperature. Anharmonicity, the long free paths of sound waves, any electrons' heat and a film's interfaces are left out.", "known_error": "It usually reads low, and it failed its check on films. For about 55 bulk oxide glasses at room temperature, it gave a median 0.8 of the measured value, and 0.65 to 1.1 for eight in ten. About a quarter of those were measured as diffusivities, which we multiplied by our own heat capacities. For 19 oxide and nitride films the median was 0.8 too, but that range was 0.5 to 1.6, and it predicted the changes between one laboratory's films no better than assuming none. In–Zn and In–Ga–Zn oxides read 0.45 to 0.75, and no oxide of Hf or Zr could be checked. Other temperatures are nearly unchecked, and the cold values can be much lower still, as Si₃N₄'s was at 100 K.", "at_300_k_w_per_m_k": 0.703, "along_x_y_and_z_at_300_k_w_per_m_k": [0.663, 0.699, 0.746], "by_temperature_w_per_m_k": {"100 K": 0.43, "150 K": 0.552, "200 K": 0.626, "250 K": 0.673, "300 K": 0.703, "400 K": 0.737, "500 K": 0.755, "600 K": 0.765}}, "dielectric_response": {"method": "Perturbation theory in r²SCAN+rVV10 by our DFT code, on a shifted 2×2×2 mesh, with the ions' part from the harmonic modes at Γ. One soft mode can dominate that part in a cell.", "known_error": "These weren't themselves checked against measurements. In 356 oxide cells both constants were a median 2% above those of a method in VASP, whose static constant erred by about 25% against measured oxides. That one was 1.6 to 1.8 times too high for five of nine films with much La or Zr, and only 0.4 to 0.6 of the four highest measured constants, those of Nb₂O₅, SrTa₂O₆, LaLuO₃ and a bismuth borate.", "electronic_dielectric_constant": 4.14, "static_dielectric_constant": 20.4, "mean_born_charges_e": {"Ba": 2.7, "La": 3.99, "O": -2.62, "Y": 3.63}}, "notes_on_the_results": {"remarks": ["1 of the 6 melts showed Bragg peaks at first, and ended amorphous only when cooled again, faster."]}, "run_times": ["r²SCAN+rVV10 relaxation, perturbation theory with a field and Allen–Feldman sums in our DFT code (98 atoms): 656 s on 16 vCPUs (AMD EPYC)."]}